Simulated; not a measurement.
{"formula": "Rh2VSi", "space_group": "I4/mmm", "property": "plasma frequency and Fermi velocity", "method": {"name": "r²SCAN", "program": "The DFT code and BoltzTraP2 26.3.1", "known_error": "In our tests on 28 metals, its plasma frequencies missed the measured ones by 13% in the median and were mostly too high, most of all in the magnets Fe and FeSn, at 1.7 and 2.6 times the measured."}, "notes": ["BoltzTraP2 interpolated the bands from 637 irreducible k-points. The sums over the Fermi surface are at 300 K, without spin–orbit coupling. The plasma frequency is Drude's, unscreened. All electrons are taken to have one mean free path λ, which isn't calculated. Correlations that make electrons heavier are left out.", "These are the figures of the magnetic order that is given, and can change much with that order.", "The remaining notes are on the crystal's structure and ground state.", "r²SCAN can give a metal moments that are too large, or that the real one lacks, and can choose the wrong order."], "structure": {"cell": {"a": 3.873, "c": 6.992}, "sites": [["Rh", "4d", 0, 0.5, 0.25], ["V", "2a", 0, 0, 0], ["Si", "2b", 0, 0, 0.5]], "relaxed_in": "r²SCAN", "starting_structure": "a calculated one from the Alexandria database"}, "values": {"plasma_frequency_eV": 3.17, "rms_fermi_velocity_1e5_m_per_s": 2.85, "resistivity_times_mean_free_path_1e-16_ohm_m2": 17.7, "lowest_plasma_frequency_eV": 2.5, "highest_plasma_frequency_eV": 4.2, "resistivity_times_mean_free_path_along_best_axis_1e-16_ohm_m2": 12.8, "resistivity_times_mean_free_path_along_worst_axis_1e-16_ohm_m2": 22.0}, "ground_state": {"method": "r²SCAN", "program": "dft", "energy_above_hull_meV_per_atom": 32, "magnetic_order": "antiferromagnetic"}, "notes_on_the_results": {"notes": ["The plasma frequency is 2.50 eV in the ab plane and 4.20 along c, with a root mean square of 3.17. On their own k-mesh, these sums have 0.62 states per eV and atom at the Fermi level.", "The resistivity times λ is 22.0 × 10⁻¹⁶ Ω m² in the ab plane and 12.8 along c, with a harmonic mean of 17.7."]}, "run_times": {"this_property": ["r²SCAN single point with band energies, 8 runs (16 atoms, 1,152 k-points, spin-polarised): from 21 s (bands at 56 k-points) to 2.0 min (bands at 320 k-points) on 16 vCPUs, summing to 8.5 min.", "BoltzTraP2, band interpolation and Boltzmann transport, 4 runs (16 atoms, 20 bands): from 5 s (56 irreducible k-points) to 12 s (637 irreducible k-points) on 4 vCPUs (Intel Xeon), summing to 30 s.", "Together these used 2.3 vCPU-hours."]}}